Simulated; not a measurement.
{"formula": "K4Ce3TiS8", "space_group": "R-3m", "property": "effective masses", "method": {"name": "r²SCAN+rVV10 without spin–orbit coupling or phonons, as the bare bands' conductivity masses, averaged over each edge's carriers at 300 K", "program": "The DFT code and BoltzTraP2 26.3.1", "known_error": "We have no test on magnets or on bands as narrow as its holes', whose masses depend strongly on the functional, and whose real carriers often hop as small polarons."}, "notes": ["A carrier's mass is the harmonic mean over directions.", "The distance to the next band is the least at one k-point, among the states within 0.1 eV of the edge.", "The masses are averaged over magnetic domains.", "A density-of-states mass is that of one band with both spins which would hold as many carriers.", "The moments are held in their order, which a real crystal may have lost at 300 K. Another order, even of nearly the same energy, can halve or double a heavy mass.", "Values are capped at 50 mₑ. A heavier mass is only rough, and the interpolation's noise can make it far too light.", "The calculated cell is nearly 4 copies of a smaller one. That folds the bands, so the next band can be the same one, brought from another wavevector.", "The remaining notes are on the crystal's structure and ground state.", "r²SCAN leaves the 4f electron of trivalent Ce at the Fermi level, which can make an insulator a metal. A partly filled 4f shell has several states in r²SCAN, and a calculation can end in one that is up to 0.1 eV per atom above the lowest.", "Beside the open 4f shell of trivalent Ce, Eu or Yb, the gap in r²SCAN+rVV10 usually opens at the 4f levels, and was 4 to 8 times too narrow in our tests on five oxides.", "r²SCAN+rVV10 can choose the wrong magnetic order, or give one to a crystal that really has none."], "caution": "Some of these results are doubtful; see the notes after them.", "structure": {"cell": {"a": 8.177, "c": 21.786}, "sites": [["K", "3a", 0, 0, 0], ["K", "9e", 0.5, 0, 0], ["Ce", "9d", 0.5, 0, 0.5], ["Ti", "3b", 0, 0, 0.5], ["S", "6c", 0, 0, 0.2385], ["S", "18h", 0.1543, 0.8457, 0.5668]], "relaxed_in": "r²SCAN+rVV10", "starting_structure": "a calculated one from the Alexandria database"}, "values": {"electron_mass_mₑ": 2.4, "electron_masses_by_direction_mₑ": {"in the ab plane": 2.4, "along c": 2.5}, "electron_density_of_states_mass_mₑ": 1.8, "effective_density_of_conduction_states_at_300_K_per_cm3": 5.9e+19, "distance_to_the_next_conduction_band_of_its_spin_eV": 0.0, "distance_to_the_conduction_bottom_of_the_other_spin_eV": 0.42, "hole_mass_mₑ": "over 50", "hole_masses_by_direction_mₑ": {"in the ab plane": "over 50", "along c": "over 50"}, "hole_density_of_states_mass_mₑ": 18, "effective_density_of_valence_states_at_300_K_per_cm3": 1.9e+21, "distance_to_the_next_valence_band_of_its_spin_eV": 0.0, "distance_to_the_valence_top_of_the_other_spin_eV": 2.01}, "ground_state": {"method": "r²SCAN+rVV10", "program": "dft", "energy_above_hull_meV_per_atom": 55, "magnetic_order": "ferromagnetic", "kind_of_order_is_decided_in_this_method": false}, "notes_on_the_results": {"notes": ["Holes: 53 mₑ in the ab plane and 550 along c, with a harmonic mean of 76. Their density-of-states mass, that of one band with both spins which would hold as many carriers as all their valleys do, is 17.7 mₑ. At the edge's own wavevector, the next band of its spin lies 0.09 eV lower. Among the states within 0.1 eV of the edge, that vertical distance falls to zero. The other spin's edge lies about 2.01 eV lower.", "The gap of these bands, 0.13 eV, is well under HSE06's, 2.15, but HSE06 can overstate the gaps of such compounds, so either may be the nearer.", "The real crystal may be a metal, without these band edges.", "The conduction band may be cerium's 4f, which r²SCAN misplaces.", "The remaining notes are on the crystal's structure and ground state.", "The magnetic order is undecided, since an order that lay near or below parallel spins in rougher runs has no final run on this structure.", "A distortion to a lower symmetry shifts atoms by up to 0.03 Å, which is averaged out in the structure that is given."]}, "run_times": {"this_property": ["r²SCAN+rVV10 single point with band energies, 5 runs (16 atoms, 105 k-points, spin-polarised): from 55 s (bands at 39 k-points) to 5.2 min (bands at 320 k-points) on 16 vCPUs, summing to 13 min.", "BoltzTraP2, band interpolation and Boltzmann transport (16 atoms, 8 bands, 233 irreducible k-points): 4 s on 4 vCPUs (AMD EPYC).", "Together these used 3.5 vCPU-hours."]}}